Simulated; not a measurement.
{"property": "core-level binding energies and their shifts (XPS)", "surface": "bare CoSi₂(111), ending in a Si–Co–Si trilayer", "species": "SiH2I2 (diiodosilane), adsorbed whole. 1 of its I is bonded to 1 Co of the surface.", "structure_from": "r²SCAN+rVV10 in our DFT code relaxed it, after a search with a learned potential. It's the lowest structure found in which the adsorbate stays whole, but the search also met a lower product of a reaction. In that functional it lies at -0.62 eV from the clean slab and the free adsorbate.", "series": ["Core levels after adsorption of the disubstituted silanes, SiH2X2, on bare CoSi₂(111), ending in a Si–Co–Si trilayer, changing the group X", "Core levels after adsorption of SiH2I2 on bare silicides and aluminides, changing the compound"], "slab": "The slab was cut from the bulk crystal, with 3 Si–Co–Si trilayers. The lowest is held at the bulk's places. Here its cell has 55 Si, 27 Co, 2 H and 2 I in all, on 1.10 nm², which makes 0.91 of the added species per nm².", "definition": "A binding energy is the energy that takes one electron out of that atom's core shell, with the other electrons relaxed and the nuclei held, as in the main line of an X-ray photoelectron spectrum (XPS). It counts from the Fermi level. For a shift from a gas, the clean face's work function is added. A shift is this line less the other, so that a positive one is a higher binding energy. Its initial-state part is the change in the depth of the shell's Kohn–Sham level without a hole, and its final-state part is the rest, which is negative where the hole is better screened. Satellites, multiplets and vibrations are left out.", "method": "Plane-wave PAW DFT in VASP 6.6.1, in r²SCAN, RPBE and PBEsol, all on that one structure, with a cutoff of 450 eV, real-space projectors, Gaussian smearing of 0.15 eV, a shifted 3×3 mesh, and the Coulomb kernel cut off across the vacuum. The PAW files are Si_GW, Co, H and I. Each energy is the difference of two self-consistent total energies, with and without the hole (ΔSCF). The hole is spherical and has no spin, and the rest of the core is frozen. The runs have no spin. The electron goes to the Fermi level. Our own classical correction, for a charge and its mirror image with the calculated dipole, takes out the repulsion of the hole's periodic images. Charges are Bader's, from critic2, and count the hole's own. They're only a rough guide to a shift, since a hole makes its atom's basin swell, and the border between two atoms of one element moves easily. So a species' gain of Bader electrons overstates what the hole draws from the slab, most of all where its atom is bonded to the surface. A bond here is a distance within about 0.4 Å of the sum of two covalent radii.", "scale": "The calculation gives only differences, so each functional is made to match one measured line of each element, which no shift depends on: Si 2p3/2 at 107.1 eV in SiH4 gas (our estimate from the 107.3 eV that Ozaki et al., 2016 give for Si 2p, which we take for the doublet's centre); I 3d5/2 at 627.56 eV in HI gas (as given by Beach, 1985); Co 2p3/2 at 778.06 eV from the Fermi level in CoTe₂ (as given by Shelke et al., 2025).", "known_errors": "Our lab check was on faces of metals, clean and with atoms or small molecules. r²SCAN missed 19 measured shifts of the substrate's own top atoms by 0.07 eV on average, or 20% of their mean size (RPBE by 0.06 eV and PBEsol by 0.06 eV), and by 0.1 at most, and had the right sign in 15 of the 15 of 0.2 eV or more. It missed 34 binding energies by 0.20 eV on average, or 0.05% (RPBE by 0.26 eV and PBEsol by 0.27 eV), and by 0.7 at most. In a change of those from one species or surface to another it missed by 0.29 eV, or 23% of the changes' mean size. That met our own marks. It had no case like this one, with such a species on this sort of substrate, so these values' errors may be larger. The scale of Co is set in a metallic crystal, and carries over to other materials less well. On such scales r²SCAN's binding energies of gases were off from measurements by -0.1 to +0.1 eV for Sn, -1.2 to -0.3 eV for Ti, -1.1 to -0.3 eV for Cr, +0.3 to +0.4 eV for Fe and +0.2 to +0.9 eV for Co (at most 0.3%), and no other element was tested. A distance between such a line and another element's has that error too, and shifts between like compounds should be surer. On the molecules by which we chose the PAW files, r²SCAN's shifts differed on average from those of all-electron PySCF, whose whole core relaxes, by 0.18 eV for Si (7%; 6 molecules; 0.11 eV in the final-state part alone), 0.05 eV for I (1%; 3 molecules; 0.32 eV in the final-state part alone) and 0.04 eV for Co (5%; 2 molecules; 0.17 eV in the final-state part alone). In tests on Al, Cu or Ru, a line moved by 0.02 eV on average and 0.07 at most with the holes twice as far apart, at the same coverage (6 holes, in PBEsol); by 0.01 eV on average and 0.02 at most with a finer k-mesh (6 holes, in PBEsol); by 0.04 eV on average and 0.14 at most with a cutoff of 600 eV and exact projectors (6 holes, in r²SCAN). At the top of a tall species the holes' distance moved one by 0.11 eV. No thicker slab of a metal was tested. No shift of a surface species from a free molecule was checked against measurements, and such a one also has the error of the face's vacuum level. The lines are for this coverage, and include the field of the species in the other cells. In three PBEsol tests outside metals, a quarter of the coverage moved a line by 0.14 to 0.37 eV, or 14 to 27% of the species' change to the vacuum level. A line also depends on its structure: bonds 0.02 Å shorter moved one molecule's Hf 4f by 0.22 eV.", "substrate": {"about": "Its own lines are of a hole in a supercell of 81 atoms of the bulk crystal, at the slab's calculated lattice. The scales' crystals have lattices of their own, so even a pure metal's line can differ a little from the one that sets its scale.", "binding_energy_eV": {"Co 2p3/2": {"r²SCAN": 778.54, "RPBE": 778.61, "PBEsol": 778.59}, "Si 2p3/2": {"r²SCAN": 99.39, "RPBE": 99.5, "PBEsol": 99.58}}, "clean_face's_work_function_eV": {"r²SCAN": 5.29, "RPBE": 5.06, "PBEsol": 5.2}, "work_function_with_the_species_in_r²SCAN_eV": 4.45}, "lines": [{"line": "Si 2p3/2", "atom": "Si1", "which_is": "Si in SiH2I2, bonded to 2 H and 2 I", "atoms_like_it_with_itself": 1, "bond_lengths_ang": {"H": [1.48, 1.48], "I": [2.42, 2.53]}, "height_over_the_clean_face's_outermost_heavy_atom_ang": 3.3, "binding_energy_eV": {"r²SCAN": 101.03, "RPBE": 100.95, "PBEsol": 100.99}, "shifts": [{"from": "the substrate's own line", "eV": {"r²SCAN": 1.65, "RPBE": 1.45, "PBEsol": 1.41}, "initial-state_part_in_r²SCAN_eV": 1.34, "final-state_part_in_r²SCAN_eV": 0.31}, {"from": "free SiH2I2's Si bonded to 2 H and 2 I", "eV": {"r²SCAN": -1.7, "RPBE": -1.84, "PBEsol": -1.78}, "initial-state_part_in_r²SCAN_eV": 0.93, "final-state_part_in_r²SCAN_eV": -2.63}], "in_r²SCAN": {"bader_charge_without_and_with_the_hole_e": [2.23, 0.87], "species'_gain_of_bader_electrons_with_the_hole": 0.85, "correction_for_the_hole's_images_already_included_eV": -0.01}}, {"line": "I 3d5/2", "atom": "I2", "which_is": "I in SiH2I2, bonded to Si, and to Co of the surface", "atoms_like_it_with_itself": 1, "bond_lengths_ang": {"Si": [2.53], "surface Co": [2.68]}, "height_over_the_clean_face's_outermost_heavy_atom_ang": 2.3, "binding_energy_eV": {"r²SCAN": 620.46, "RPBE": 620.45, "PBEsol": 620.44}, "shifts": [{"from": "free SiH2I2's I bonded to Si", "eV": {"r²SCAN": -0.88, "RPBE": -1.08, "PBEsol": -1.01}, "initial-state_part_in_r²SCAN_eV": 1.9, "final-state_part_in_r²SCAN_eV": -2.78}], "in_r²SCAN": {"bader_charge_without_and_with_the_hole_e": [-0.36, -0.01], "species'_gain_of_bader_electrons_with_the_hole": 0.7, "correction_for_the_hole's_images_already_included_eV": -0.01}}, {"line": "I 3d5/2", "atom": "I3", "which_is": "I in SiH2I2, bonded to Si", "atoms_like_it_with_itself": 1, "bond_lengths_ang": {"Si": [2.42]}, "height_over_the_clean_face's_outermost_heavy_atom_ang": 3.6, "binding_energy_eV": {"r²SCAN": 620.37, "RPBE": 620.37, "PBEsol": 620.33}, "shifts": [{"from": "free SiH2I2's I bonded to Si", "eV": {"r²SCAN": -0.98, "RPBE": -1.17, "PBEsol": -1.12}, "initial-state_part_in_r²SCAN_eV": 1.01, "final-state_part_in_r²SCAN_eV": -1.99}], "in_r²SCAN": {"bader_charge_without_and_with_the_hole_e": [-0.53, 0.01], "species'_gain_of_bader_electrons_with_the_hole": 0.65, "correction_for_the_hole's_images_already_included_eV": -0.06}}, {"line": "Co 2p3/2", "atom": "Co4", "which_is": "surface Co bonded to 7 Si, and to I of the species", "atoms_like_it_with_itself": 1, "bond_lengths_ang": {"Si": "2.31 to 2.45", "species I": [2.68]}, "height_over_the_clean_face's_outermost_heavy_atom_ang": -0.4, "binding_energy_eV": {"r²SCAN": 778.2, "RPBE": 778.26, "PBEsol": 778.27}, "shifts": [{"from": "the substrate's own line", "eV": {"r²SCAN": -0.34, "RPBE": -0.35, "PBEsol": -0.32}, "initial-state_part_in_r²SCAN_eV": -0.13, "final-state_part_in_r²SCAN_eV": -0.21}], "in_r²SCAN": {"bader_charge_without_and_with_the_hole_e": [-0.75, -0.51], "correction_for_the_hole's_images_already_included_eV": 0.0}}], "agreement_of_the_functionals": {"shifts_whose_sign_they_agree_on": 5, "shifts_whose_sign_they_disagree_on": 0, "their_mean_span": "0.16 eV, or 14% of the shifts' mean size"}, "clean_face's_top_atoms'_binding_energies_in_r²SCAN_eV": ["Si bonded to 3 Co and 3 Si, 0.0 Å deep: 98.54", "Co bonded to 7 Si, 0.7 Å deep: 778.24", "Si bonded to 4 Co and 3 Si, 1.4 Å deep: 99.23", "Si bonded to 4 Co, 2.9 Å deep: 99.33"], "structure": {"about": "In Å, with z along the outward normal. The atoms with lines are numbered, and the rest of the species and the slab's nearest atoms follow.", "cell_ang": [[11.259, 0.0, 0.0], [-5.629, 9.75, 0.0], [0.0, 0.0, 23.0]], "atoms": ["Si1 0.00 0.00 0.00", "I2 2.19 -0.68 -1.08", "I3 -1.46 -1.90 0.28", "Co4 2.04 -0.51 -3.75", "H 0.43 0.50 1.32", "H -0.59 1.03 -0.87", "Si 0.07 -1.66 -3.42", "Si 2.05 1.77 -3.38", "Si 4.03 -1.66 -3.40", "Si 0.19 0.56 -4.76", "Si 3.91 0.56 -4.76", "Si 2.05 -2.67 -4.76", "Si 2.05 -0.52 -6.20", "Si -1.73 1.67 -3.38"]}, "run_times": ["the ground state of a slab in VASP, in PBEsol and then RPBE and then r²SCAN (86 atoms): 1,169 s on 16 vCPUs (AMD EPYC).", "a core hole of a slab in VASP, in PBEsol and then RPBE and then r²SCAN, 4 runs (86 atoms): 1,761 to 2,357 s each on 16 vCPUs (AMD EPYC, Intel Xeon)."]}